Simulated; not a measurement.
{"fragment": "Ti", "formula": "Ti", "covered_by": "Al*, 24 in the cell, or 17.5 a nm²", "face": "γ-TiAl(110)", "about": "Part of a network of reactions for the thermal atomic layer deposition of TiAl on itself. The slab was cut from the crystal at rev-vdW-DF2's lattice (a = 2.808, c = 4.064 Å), and is 8.4 Å thick, with its lowest 57% of atoms held and Al outermost. Its indices are those of the usual four-atom cell, whose a is √2 times that one. In rev-vdW-DF2 it had the lowest surface energy, by only 1 to 3%, of 8 endings of 5 low-index faces that aren't polar, each in its smallest cell, at chemical potentials midway between those of the film's equilibria with its two neighbouring solids. In rev-vdW-DF2's tests of this slab with Cl, CO and an adatom, a finer k-mesh than the energies' moved an energy of adsorption by up to 0.02 eV (1.3%), a wider cell (where the site was the same) by 0.02 eV (1.4%), and more held layers by 0.09 eV (6.0%), where the percentages are of those energies' mean size. The film is taken to be this form of the crystal, though it may grow in another, or be amorphous. The clean slab has no moment in rev-vdW-DF2, but r²SCAN+rVV10 has a magnetic state that is 5 meV an atom lower, which isn't used.", "method": "Plane-wave PAW DFT in our DFT code. rev-vdW-DF2 made the structures and vibrations, from starts that learned potentials proposed, and r²SCAN+rVV10, optB88-vdW and RPBE are single points on those structures. optB88-vdW is close kin to rev-vdW-DF2, so their agreement shows little. RPBE has no dispersion, so it binds large fragments too weakly, to the slab and to each other. A star marks what is adsorbed. Energies are electronic, with no zero-point energy unless they say so. PET-MAD ran with D3 dispersion. The slab is Al48Ti36, with its lowest 48 atoms held, in a cell of 1.37 nm² by 25 Å, with a dipole correction. Its k-mesh is 2×2 shifted for structures and 3×3 for energies, which are extrapolated from a Gaussian smearing of 0.2 eV. Each energy had a search for lower electronic states. rev-vdW-DF2's also tested for a magnet, and the other methods have spin only where it found one. In a bond or a structure the slab's atoms are marked (s) and the layer's (l), and z is from the slab's highest atom under the layer alone. Atoms count as bonded within 1.22 times the sum of their covalent radii plus 0.1 Å, and hollows of different stacking aren't told apart. Wavenumbers are with the slab held still, so by the reduced mass the stretch of a bond to one of its atoms is too low, by up to about half where that atom is much the lighter. The layer is held still too, so the stretch of a heavy atom's bond to one of its light atoms can be several times too low. The layer serves as the surface. Its atoms stay near their places in the lowest arrangement found in which all touch the slab, and none of the slab's moves by over about 1.8 Å. Each energy is taken against that layer alone. Whatever the equation names is added to the whole layer. Whether such a layer would form, or last at a process's temperature, isn't tested here.", "the_layer_alone_in_rev-vdW-DF2": {"copies_by_their_bonds": {"Al to 4 Al and 1 Ti": 12, "Al to 1 Al": 12}, "contacts_of_bonding_length_between_copies": {"Al–Al": 72}}, "known_errors": ["Against 9 binding energies of H, O and small molecules on Ru, Rh and Ir, derived from measurements, the mean absolute error was 0.33 eV (29% of the mean size) in rev-vdW-DF2, 0.49 (43%) in r²SCAN+rVV10, 0.33 (29%) in optB88-vdW and 0.29 (25%) in RPBE. In rev-vdW-DF2, all of them were too strong. RPBE's error is mostly that of NH₃ and two alkanes, which it binds too weakly or not at all. In rev-vdW-DF2, 7 differences between them of over 0.2 eV (0.61 on average) were 25% off, and 100% had the right sign. So rev-vdW-DF2 missed our pass mark (0.2 eV and 25%, with differences under 50% off and 85% right in sign). Trends between faces are barely tested. No measured case had a halogen, a precursor or a large ligand, or was on Mo or a compound.", "That check is of clean faces. Among spectators only two values were checked, water's binding among O on Ru and CO's barrier to burning among O on Rh (with 0.44 of a layer, against the measured 0.5), and the mean absolute error was 0.18 eV (20% of the mean size) in rev-vdW-DF2, 0.33 (37%) in r²SCAN+rVV10, 0.18 (21%) in optB88-vdW and 0.27 (30%) in RPBE. These are too few for a pass.", "A lower arrangement may exist. A fragment that is no step's reactant has seldom had such a start.", "Of 161 random states and tops on covered faces, a search twice as long from another seed found one lower by over 0.1 eV for 29 (18%), by 1.12 eV at most, and only a higher one for 25. It found one for 1 of the 2 that had none.", "In 14 random cases with no spin in the narrower cells, VASP's r²SCAN+rVV10 gave the saddles' heights over their two ends within 0.008 eV of this program's on average (1.0% of their mean size), and 0.04 eV at worst."], "search": "The learned potential PET-MAD relaxed 32 starts. Another learned potential relaxed the lowest again, with more starts. DFT relaxed 1 of the proposed structures.", "reaction": "Ti(solid) → Ti*", "its_energy_eV": {"covered": {"rev-vdW-DF2": 0.9, "r²SCAN+rVV10": 0.82, "optB88-vdW": 0.89, "RPBE": 0.78, "range": "0.12 eV, 14% of their mean size (0.08 eV without RPBE)", "signs": "agree"}, "clean": {"rev-vdW-DF2": 0.58, "r²SCAN+rVV10": 0.61, "optB88-vdW": 0.57, "RPBE": 0.46}}, "rise_from_the_clean_face_eV": {"rev-vdW-DF2": 0.32, "r²SCAN+rVV10": 0.21, "optB88-vdW": 0.32, "RPBE": 0.32, "range": "0.11 eV, 38% of their mean size (0.11 eV without RPBE)", "signs": "agree"}, "in_rev-vdW-DF2": {"bonded": "Ti to 5 Al", "bonded_on_the_clean_face": "Ti to 4 Al and 1 Ti", "bonds_to_the_slab_Å": {"Ti1–Al(l)": [2.59, 2.69, 2.69, 2.69, 2.69]}, "bader_charge_e": 0.57, "work_function_eV": {"the_layer_alone": 4.44, "with_it": 4.16}, "wavenumbers_cm-1": "143 205 210", "structure_Å": "Ti1 0.00 0.00 3.85; Al(l) 0.00 0.02 1.26; Al(l) 2.06 1.46 2.90; Al(l) -2.06 1.44 2.89; Al(l) -2.07 -1.44 2.90; Al(l) 2.07 -1.42 2.89"}, "notes_on_the_results": {"doubts": ["Ti* on the clean face has a moment, but r²SCAN+rVV10 would make the whole slab a magnet. So that method ran without spin, and its energy includes rev-vdW-DF2's change with spin, of -0.03 eV."]}, "run_times": ["a search for a fragment's layers with the learned potential PET-MAD (114 atoms): 3,559 s on 16 vCPUs (AMD EPYC).", "anneals by molecular dynamics, and relaxations with a learned potential, and not DFT (108 atoms): 106 s on one shared H100.", "relaxations with a learned potential, and not DFT, 2 runs (108 to 109 atoms): 1 to 4 s each on one shared H100.", "rev-vdW-DF2 relaxation of a slab in our DFT code, 2 runs (108 to 109 atoms): 40 to 197 s each on 16 vCPUs (AMD EPYC, Intel Xeon).", "rev-vdW-DF2 single point on a slab in our DFT code, with a search for lower electronic states, 3 runs (108 to 109 atoms): 25 to 504 s each on 16 vCPUs (AMD EPYC, Intel Xeon).", "a search for a fragment's poses with the learned potential PET-MAD (109 atoms): 156 s on 16 vCPUs (Intel Xeon).", "r²SCAN+rVV10 single point on a slab in our DFT code, with a search for lower electronic states, 2 runs (108 to 109 atoms): 210 to 211 s each on 16 vCPUs (AMD EPYC).", "optB88-vdW single point on a slab in our DFT code, with a search for lower electronic states, 2 runs (108 to 109 atoms): 45 to 60 s each on 16 vCPUs (AMD EPYC).", "RPBE single point on a slab in our DFT code, with a search for lower electronic states, 2 runs (108 to 109 atoms): 54 to 58 s each on 16 vCPUs (AMD EPYC).", "rev-vdW-DF2 force constants of an adsorbate by finite differences in our DFT code (109 atoms): 83 s on 16 vCPUs (AMD EPYC)."]}